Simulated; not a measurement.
{"formula": "CuAu5Ga4", "space_group": "C2/m", "property": "plasma frequency and Fermi velocity", "method": {"name": "r²SCAN", "program": "The DFT code and BoltzTraP2 26.3.1", "known_error": "In our tests on 28 metals, its plasma frequencies missed the measured ones by 13% in the median and were mostly too high, most of all in the magnets Fe and FeSn, at 1.7 and 2.6 times the measured."}, "notes": ["BoltzTraP2 interpolated the bands from 8036 irreducible k-points. The sums over the Fermi surface are at 300 K, without spin–orbit coupling. The plasma frequency is Drude's, unscreened. All electrons are taken to have one mean free path λ, which isn't calculated. Correlations that make electrons heavier are left out."], "structure": {"cell": {"a": 18.417, "b": 3.548, "c": 5.508, "beta": 100.25}, "sites": [["Cu", "2a", 0, 0, 0], ["Au", "2c", 0, 0, 0.5], ["Au", "4i", 0.294, 0, 0.8822], ["Au", "4i", 0.3172, 0, 0.3977], ["Ga", "4i", 0.1197, 0, 0.2855], ["Ga", "4i", 0.4277, 0, 0.1707]], "relaxed_in": "r²SCAN", "starting_structure": "a calculated one from the Alexandria database"}, "values": {"plasma_frequency_eV": 5.94, "rms_fermi_velocity_1e5_m_per_s": 8.78, "resistivity_times_mean_free_path_1e-16_ohm_m2": 12.9, "lowest_plasma_frequency_eV": 5.57, "highest_plasma_frequency_eV": 6.2, "resistivity_times_mean_free_path_along_best_axis_1e-16_ohm_m2": 11.5, "resistivity_times_mean_free_path_along_worst_axis_1e-16_ohm_m2": 14.9}, "ground_state": {"method": "r²SCAN", "program": "dft", "energy_above_hull_meV_per_atom": 50, "magnetic_order": "none"}, "notes_on_the_results": {"notes": ["The plasma frequency is 6.20 eV at 11° from the normal to the ab plane, 6.03 along b and 5.57 at 11° from a, with a root mean square of 5.94. On their own k-mesh, these sums have 0.31 states per eV and atom at the Fermi level.", "The resistivity times λ is 11.5 × 10⁻¹⁶ Ω m² at 2° from the normal to the ab plane, 12.7 along b and 14.9 at 2° from a, with a harmonic mean of 12.9."]}, "run_times": {"this_property": ["r²SCAN single point with band energies, 18 runs (10 atoms, 288 k-points): from 13 s (bands at 138 k-points) to 50 s (bands at 1,004 k-points) on 16 vCPUs, summing to 7.4 min.", "BoltzTraP2, band interpolation and Boltzmann transport, 4 runs (10 atoms, 6 bands): from 13 s (138 irreducible k-points) to 37 s (2,482 irreducible k-points) on 4 vCPUs (Intel Xeon), summing to 86 s.", "BoltzTraP2, band interpolation and Boltzmann transport (10 atoms, 6 bands, 8,036 irreducible k-points): 3.0 min on 32 vCPUs (AMD EPYC).", "Together these used 3.7 vCPU-hours."]}}